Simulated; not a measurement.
{"formula": "Mn3GeO4", "space_group": "Pmn2_1", "property": "magnetic ground state among collinear orders", "method": {"name": "r²SCAN+U (U = 1.7 eV on Mn)", "program": "dft", "known_error": "On oxides and halides with a U in our tests, it told rightly whether a magnet has a net moment or is an antiferromagnet in 158 of 184, missed measured ordered moments by 0.3 μB on average, and gave an order to 10 of 11 that really have none. Its competing phases and elements may have used one too. Put on one zero, their energies agreed within 0.13 meV per atom in nine of ten, but about one magnetic run in fifty ended in another state."}, "notes": ["The moments are spins alone, and a site's is that within a sphere whose radius is about 0.4 of its atom's shortest bond.", "A label such as Mn1 counts that element's sites, in the structure's order.", "In our tests on oxides, the gap in r²SCAN with a U missed measured ones by 0.5 eV on average, and was about as often too wide as too narrow."], "caution": "Some of these results are doubtful; see the notes after them.", "values": {"magnetic_order": "antiferromagnetic", "kind_of_order_is_decided_in_this_method": true, "net_moment_μB_per_formula_unit": 0.0, "site_moments_μB": {"Mn1": [3.85, -3.85], "Mn2": [3.87, -3.87], "O2": [0.06, -0.06]}, "list_of_orders": [{"order": "spins opposed in all of the Mn2–Mn2 pairs at 3.15 Å, all of the Mn1–Mn2 pairs at 3.26 Å, half of the Mn1–Mn1 pairs at 4.90 Å and all at 6.15 Å", "energy_meV_per_magnetic_atom": -134}, {"order": "the ground state's order (spins opposed in all of the Mn2–Mn2 pairs at 3.15 Å, all of the Mn1–Mn2 pairs at 3.26 Å, half of the Mn1–Mn1 pairs at 4.90 Å and none at 6.15 Å)", "energy_meV_per_magnetic_atom": -134}, {"order": "spins opposed in all of the Mn2–Mn2 pairs at 3.15 Å, half of the Mn1–Mn2 pairs at 3.26 Å, all of the Mn1–Mn1 pairs at 4.90 Å and none at 6.15 Å", "energy_meV_per_magnetic_atom": -122}, {"order": "parallel spins", "energy_meV_per_magnetic_atom": 0}]}, "structure": {"cell": {"a": 6.471, "b": 5.523, "c": 6.186}, "sites": [["Mn", "2a", 0, 0.1713, 0], ["Mn", "4b", 0.2373, 0.34, 0.4937], ["Ge", "2a", 0, 0.8338, 0.5265], ["O", "2a", 0, 0.1529, 0.6556], ["O", "2a", 0, 0.8241, 0.0289], ["O", "4b", 0.2399, 0.6749, 0.6531]], "relaxed_in": "r²SCAN+U (U = 1.7 eV on Mn)", "starting_structure": "a calculated one from the Alexandria database"}, "ground_state": {"method": "r²SCAN+U", "program": "dft", "energy_above_hull_meV_per_atom": 177}, "notes_on_the_results": {"notes": ["By their coarse meshes of k-points, the list's energies can be several meV off.", "Spins are opposed in all of the Mn2–Mn2 pairs at 3.07 Å and in all of the Mn1–Mn2 pairs at 3.19 Å.", "This is the lowest state found from 20 collinear starts. The list's distances and energies, per Mn, are from rougher runs with fewer k-points, on the structure relaxed from parallel spins. With the two compared states relaxed and with the full k-points, this state lies 147 meV per Mn below parallel spins. The order that is lowest in the list has no final run to set against this one, so the pattern of the opposed spins is in doubt. The list leaves out further states, from −122 up.", "By our own fit to the orders' energies, the couplings compete. So a non-collinear order, which this search leaves out, may be lower.", "In its magnetic order, a distortion shifts atoms by up to 0.05 Å, which is averaged out in the structure that is given."]}}